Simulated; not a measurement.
{"formula": "Ga7AlAs8", "space_group": "F-43m", "property": "point defect", "of": {"defect": "Si on Al's site"}, "method": {"name": "HSE06 supercell at one k-point, with the atoms relaxed from where r²SCAN left them after a search in PBEsol, and corrected for its size, with r²SCAN's changes of energy in a larger supercell of 128 atoms", "program": "VASP 6.6.1, with our DFT code for the band gap and the permittivities, and pydefect 0.10.1 for the correction", "known_error": "Twenty donors' levels were 0.13 eV from measured ones on average, but the eight deeper than 0.1 eV were 0.3 off and the worst 1.2; those tests had no larger supercell and no relaxation in the hybrid."}, "notes": ["Charges from +1 to −1 were calculated, in a supercell of 64 atoms whose images lie 11.3 Å apart. There, at one mean-value k-point, away from Γ, VASP relaxed nine defect structures with PBEsol, and then, with r²SCAN, the best at each charge that the defect held. A relaxation stops, often at its first step in the second functional, once it is predicted to gain under 4 meV more in the first or 8 meV in the second, and that gain is counted. One that runs out of steps may have up to 50 meV left. The size correction (after Kumagai and Oba) uses a static permittivity of 13.1.", "A DX centre isn't ruled out, since the search has missed that deep state of charge −1 in other such donors. Only the nearest neighbours are listed, so longer bonds may be left out.", "A shallow level's depth isn't the hybrid's own, since the model takes its mass and permittivity from the study in r²SCAN."], "structure": {"cell": {"a": 11.337}, "sites": [["Ga", "4a", 0, 0, 0], ["Ga", "24g", 0.0002, 0.25, 0.25], ["Al", "4b", 0.5, 0.5, 0.5], ["As", "16e", 0.3751, 0.3751, 0.3751], ["As", "16e", 0.875, 0.875, 0.875]], "relaxed_in": "r²SCAN", "starting_structure": "an ordered model of a disordered alloy, made by putting other elements into a structure from the Materials Project or the Crystallography Open Database and relaxing it with the learned potential PET-OMat"}, "values": {"host_band_gap_eV": 1.46, "stable_charges": [1, 0], "further_charges_may_be_stable": true, "transition_levels": [{"charges": "+1/0", "above_valence_band_eV": 1.46, "below_conduction_band_eV": 0.0, "kind": "shallow donor"}]}, "ground_state": {"method": "r²SCAN", "program": "our DFT code", "energy_above_hull_meV_per_atom": 1, "magnetic_order": "none"}, "notes_on_the_results": {"notes": ["VASP then relaxed the perfect cell and three of the defect's structures in HSE06, on the same lattice. The perfect cell's atoms hardly moved. The valence-band top is the perfect cell's highest level, moved by r²SCAN's step from its k-point to the true top, and the gap of 1.5 eV is HSE06's by our DFT code.", "With r²SCAN, VASP also relaxed the states that are stable or nearly so in a larger supercell, of 128 atoms whose images lie 16.0 Å apart, and corrected them likewise. That changed their energies by +0.01 eV at +1. HSE06 wasn't run in that cell, and its energies at those charges are given the same changes.", "As the Fermi level rises through the gap, the defect's charge goes from +1 to 0. (+1/0) is shallow: no deeper state of its electron was found, and a hydrogen-like model with a calculated band mass of 0.082 free-electron masses binds it by under 0.01 eV. No negative state was found to be stable in the gap (though the crossing (+1/−1) lies only 0.45 eV inside the conduction band).", "Counting from the valence-band top, the study from r²SCAN's energies, in the same gap, has (+1/0) shallow, under 0.01 eV from the conduction-band bottom by a hydrogen-like model.", "At a charge of +1, it has 4 As at 2.40 Å, where Al had 4 As at 2.45 Å.", "The defect's own relaxation in HSE06 gained 0.00 eV at +1, 0.00 eV at 0 and 0.01 eV at −1.", "The remaining notes are on the crystal's structure and ground state.", "At its size, the gap in r²SCAN is typically 20 to 40% too narrow, by our tests, and can be under half the real one."]}, "run_times": {"this_property": ["Our DFT code, r²SCAN single point (16 atoms, 3×3×3 k-mesh): 10 s on 4 vCPUs (AMD EPYC).", "Our DFT code, HSE06 single point (16 atoms, 4×4×4 k-mesh): 46 s on 16 vCPUs (AMD EPYC).", "Our DFT code, r²SCAN single point with band energies (16 atoms, 4×4×4 k-mesh, bands at 4 k-points): 15 s on 4 vCPUs (AMD EPYC).", "Our DFT code, r²SCAN DFPT Γ-point phonons, permittivity and Born charges with their ground state (16 atoms, 4×4×4 k-mesh, 7×7×7 k-mesh for the density and further k-points of its own for the field's response): 89 s on 16 vCPUs (AMD EPYC).", "pydefect, finite-size charge corrections, 11 runs: 2 to 3 s each on 4 vCPUs, summing to 23 s.", "Its runs, timed or not, include those on the perfect crystal, and the semilocal search for the defect's structures."]}}